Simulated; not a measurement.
{"formula": "La3NiBi", "space_group": "Pnma", "property": "relaxed structure and formation energy", "method": {"name": "r²SCAN+rVV10", "program": "dft"}, "notes": ["A learned potential took the relaxation's first steps, and DFT finished it. No distortion of lower symmetry was looked for, except any that an order of spins or orbitals brings, so the crystal may be unstable against one.", "The values with spin–orbit coupling rest on a further run, with no atom moved. All the others leave it out.", "The hull is built from a list of measured and predicted phases of these elements, in the same method. Most of those were relaxed by a learned potential and then loosely by DFT, which in a few left the potential's cell as it was.", "In our tests the cohesive energies of 22 transition metals missed by 0.4 eV per atom on average, and a compound carries its elements' errors in proportion.", "Without spin–orbit coupling, which lowers free atoms of Tl, Pb, Bi and Po, the cohesive energy is too high.", "The states at the Fermi level are averaged over about 0.1 eV.", "A label such as La1 counts that element's sites, in the structure's order.", "The formation energy is relative to double hcp La, ferromagnetic fcc Ni and rhombohedral Bi.", "Our list of phases has no other structure of this formula, so none was compared."], "structure": {"cell": {"a": 8.32, "b": 4.857, "c": 15.072}, "sites": [["La", "4c", 0.0455, 0.25, 0.0949], ["La", "4c", 0.144, 0.25, 0.5075], ["La", "4c", 0.2919, 0.25, 0.7916], ["Ni", "4c", 0.1702, 0.25, 0.9395], ["Bi", "4c", 0.4256, 0.25, 0.1812]], "relaxed_in": "r²SCAN+rVV10", "before_relaxation": {"source": "a guess, made by putting other elements into another crystal's structure, and relaxing or resizing it with learned potentials", "space_group": "Pnma", "cell": {"a": 8.466, "b": 4.808, "c": 15.214}, "sites": [["La", "4c", 0.0444, 0.25, 0.0939], ["La", "4c", 0.141, 0.25, 0.509], ["La", "4c", 0.2886, 0.25, 0.7923], ["Ni", "4c", 0.1735, 0.25, 0.9429], ["Bi", "4c", 0.4244, 0.25, 0.1821]]}}, "values": {"formation_energy_eV_per_atom": -0.68, "energy_above_hull_meV_per_atom": 0, "cohesive_energy_eV_per_atom": 4.71, "band_gap_eV": 0.0, "states_at_fermi_level_per_eV_per_atom": 0.3, "unenhanced_sommerfeld_coefficient_mJ_per_K2_per_mol_of_atoms": 0.71, "density_g_per_cm3": 7.46, "volume_Å3_per_atom": 30.45, "magnetic_order": "none", "formation_energy_with_spin_orbit_eV_per_atom": -0.671, "band_gap_with_spin_orbit_eV": 0.0, "states_at_fermi_level_with_spin_orbit_per_eV_per_atom": 0.29, "dimensions_of_bonding": 3, "is_polar": false, "nearest_neighbours_Å": {"La–Ni": 2.45, "La–Bi": 3.38}, "neighbours": {"La1": "3 Ni (1 at 2.56 and 2 at 3.06 Å), 2 Bi at 3.42 and 3.52 Å and 5 La (1 at 3.68, 2 at 3.78 and 2 at 3.83 Å)", "La2": "2 Ni at 3.06 Å (105° apart), 3 Bi (1 at 3.38 and 2 at 3.62 Å) and 5 La (2 at 3.42, 1 at 3.68 and 2 at 3.78 Å)", "La3": "1 Ni at 2.45 Å and 4 Bi (2 at 3.40 and 2 at 3.46 Å)", "Ni": "6 La (1 at 2.45, 1 at 2.56 and 4 at 3.06 Å, the nearest two 179° apart) [octahedron, uneven bonds, angles 74 to 105°]", "Bi": "9 La at 3.38 to 3.62 Å"}, "lowest_mixture_of_other_formulas": [{"formula": "La5NiBi2", "space_group": "Pnma", "share_of_atoms": 0.8, "formation_energy_eV_per_atom": -0.765, "structure_is_by_analogy": true}, {"formula": "LaNi", "space_group": "Cmcm", "share_of_atoms": 0.2, "formation_energy_eV_per_atom": -0.251, "structure_is_from": "the Materials Project"}], "energy_above_that_mixture_meV_per_atom": -18}, "notes_on_the_results": {"notes": ["The relaxed crystal is itself among the listed phases, one built by analogy with a form of La₃RhBi.", "No lower state came from starting with parallel spins."], "on_the_method": {"known_error": "On compounds with a large volume per atom in our tests, it missed measured formation enthalpies by 0.06 eV per atom and volumes by 1.7% on average. Its competing phases and elements may have used any of our builds. Put on one zero, their energies agreed within 0.13 meV per atom in nine of ten, but about one magnetic run in fifty ended in another state."}}, "run_times": {"relaxation_and_ground_state": ["The learned potential PET-OMat, first guess at the structure, which DFT may not use (20 atoms): 10 s on 4 vCPUs (AMD EPYC).", "r²SCAN+rVV10 single point (20 atoms, 16 k-points, spin-polarised): 69 s on 4 vCPUs (AMD EPYC).", "r²SCAN+rVV10 single point, 4 runs (20 atoms): from 10 s (60 k-points, light settings) to 26 s (60 k-points, spin-polarised, light settings) on 16 vCPUs (AMD EPYC), summing to 81 s.", "r²SCAN+rVV10 relaxation (20 atoms, 72 k-points, 8 steps): 43 s on 16 vCPUs (AMD EPYC).", "r²SCAN+rVV10 single point with band energies (20 atoms, 72 k-points, bands at 98 k-points): 65 s on 16 vCPUs (AMD EPYC).", "r²SCAN+rVV10 single point with density of states (20 atoms, 30 k-points, 240-point k-mesh for the density of states): 34 s on 16 vCPUs (AMD EPYC).", "r²SCAN+rVV10+SOC single point with density of states (20 atoms, 30 k-points, 240-point k-mesh for the density of states): 1.8 min on 16 vCPUs (AMD EPYC).", "Together these used 93 vCPU-minutes."]}}